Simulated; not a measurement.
{"material": "amorphous SiO₂/largely crystalline HfO₂ with an oxide layer of 50% Ca and 50% Zr", "family": "dipole layers between amorphous silica and largely crystalline hafnia", "design": {"dopant": "Zr", "codopant": "Ca", "share": 50}, "added_cations_1e14_per_cm2": {"Ca": 3.63, "Zr": 3.63}, "method": "Learned potentials made this structure. NEP89 quenched the two films, and PET-MAD relaxed them, and then, with every mass set to 25 u, melted the middle of the stack at 5000 K, held it at 3200 K for 4.5 ps, cooled it to 1400 K in 9 ps and then to 100 K, and relaxed it. r²SCAN at 500 eV (PAW, Γ point, dipole correction) then relaxed it for up to 12 steps, towards 0.12 eV/Å. Atoms tagged 0 stayed where the potentials put them, and those tagged 2 moved as one body. The undoped stacks' and crystalline oxides' values were calculated beforehand in the DFT code, with the same PAW files. A threshold shift is the vacuum step of a blank, which is the same stack with a layer of HfO₂, less this stack's.", "check_against_measurements": "This method missed its check: for six elements, differences between mean shifts were 0.32 V off, where 0.25 was allowed and predicting no change gives 0.44. That supports a large change's direction, and not its size. The other quantities are unchecked. No measured shift was compared for Ca. No measured shift was compared for Zr.", "limits": "There is no silicon channel, gate metal or fixed charge, and the layer was put at the interface by hand. The potentials have no explicit long-range electrostatics. PET-MAD's energies favour large dipoles more than r²SCAN's do, so it probably exaggerates differences between layers. The slab's free faces can set its gap. The melt's height is fixed by an assumed volume for each oxide, which the added thickness mostly repeats.", "note": "This is one small glass. Its step scatters from glass to glass by 0.6 to 1.2 V, depending on the layer, so only the mean of many is a prediction. A state's shares are as the DFT code divides it among the atoms, and another division would give other shares.", "zero_of_the_shifts": "The blank only adds HfO₂ to HfO₂, which should shift nothing, yet its vacuum step lies 0.26 ± 0.05 V from that of the stack with no layer, for an unknown cause. So the zero of these shifts is unsure by about that much, and those from the blank were mostly more negative than the measured ones.", "threshold_shift_of_all_cells_V": {"mean": -0.482, "standard_error": 0.075, "cells": 127, "mean_from_the_stack_with_no_layer": -0.213}, "r2SCAN": {"vacuum_step_hafnia_less_silica_eV": 0.061, "slab_gap_eV": 3.958, "highest_filled_state_shares": {"O": 0.95, "Si": 0.0, "Hf": 0.05, "Zr": 0.0, "Ca": 0.0}, "lowest_empty_state_shares": {"O": 0.68, "Si": 0.22, "Hf": 0.01, "Zr": 0.05, "Ca": 0.04}, "threshold_shift_V": -1.068, "largest_force_left_eV_per_angstrom": 0.11, "dopants": {"Ca": {"effective_coordination_number": 4.94, "oxygen_bond_angstrom": 2.36, "share_of_its_oxygens_on_Si": 0.29, "share_of_its_oxygens_on_Hf": 0.62}, "Zr": {"effective_coordination_number": 5.0, "oxygen_bond_angstrom": 2.053, "share_of_its_oxygens_on_Si": 0.44, "share_of_its_oxygens_on_Hf": 0.44}}, "Si_O_Si_bridges": 44, "oxygens_on_one_Si": 8, "O_O_bonds": 0}, "structure_from_the_learned_potentials": {"cell_angstrom": [10.5, 10.5, 29.0], "elements": "O Si O Si O O O O O O Si O Si O O O O Si O Si O O O Si O O Si O O O O Si Si Si O O Si O Si O O O O O O O Si Si Si O Si O Si Si O Si O O O O Si O Si Si O O O O O O Si O O Hf O O Hf Hf Hf Hf O Hf O O Hf O Hf Hf Hf Hf O Hf O O O Hf O O Hf Hf O O O O O O O O O O O Hf Hf O O O O O Hf O Hf Hf O Hf Hf O O O Hf O O O O O O O Hf O O O O O O O O Zr O O Zr Zr O O Ca Zr Ca O O O O O O Ca O Ca", "tags": "01110011101001001010010001100110000011100011000111010000011110111111101121121222211212222111122112211222212212121121222121121112222112111112121111111111111111111111", "positions_angstrom": [[3.092, 1.121, 7.669], [0.564, 7.651, 11.81], [5.572, 5.776, 9.396], [5.899, 9.229, 10.843], [2.183, 6.984, 5.878], [3.866, 6.94, 7.919], [1.755, 2.196, 9.81], [10.126, 7.569, 10.479], [3.382, 9.596, 12.372], [9.058, 6.115, 8.587], [2.928, 9.379, 10.798], [5.565, 9.463, 7.511], [1.804, 0.98, 8.635], [0.156, 5.05, 10.23], [3.583, 2.873, 5.855], [0.832, 9.074, 6.517], [8.379, 1.692, 10.336], [8.568, 6.41, 7.077], [2.054, 10.218, 9.696], [7.041, 9.083, 8.072], [3.903, 4.361, 8.152], [0.602, 6.146, 12.481], [1.005, 6.893, 8.19], [4.42, 4.039, 6.638], [9.868, 6.897, 6.188], [5.81, 8.192, 12.063], [7.837, 0.973, 11.69], [9.535, 0.22, 5.508], [8.294, 2.97, 8.138], [0.66, 0.446, 14.002], [4.417, 9.26, 10.131], [8.001, 0.454, 6.041], [0.483, 0.132, 6.243], [3.167, 1.306, 6.064], [6.786, 10.088, 5.303], [8.024, 4.979, 6.454], [3.753, 5.172, 11.739], [6.76, 4.289, 13.868], [8.096, 3.479, 13.531], [7.524, 7.674, 7.319], [7.779, 2.079, 5.863], [0.487, 0.898, 7.69], [6.978, 8.887, 9.668], [9.11, 4.477, 12.683], [7.997, 10.326, 7.57], [5.934, 3.531, 6.845], [3.774, 6.914, 6.274], [7.72, 2.968, 9.631], [2.021, 2.564, 11.39], [1.993, 8.074, 11.159], [7.532, 3.424, 6.786], [5.37, 4.841, 11.705], [3.947, 5.738, 9.025], [5.308, 9.598, 5.914], [4.627, 8.132, 5.563], [0.841, 7.464, 6.666], [4.285, 0.281, 5.496], [6.062, 3.055, 9.792], [6.44, 0.179, 11.44], [0.014, 8.625, 12.973], [9.905, 10.048, 13.544], [4.343, 5.45, 5.81], [10.41, 6.422, 9.355], [6.201, 4.634, 10.326], [7.826, 4.469, 10.364], [0.775, 3.375, 12.094], [3.252, 3.645, 11.649], [3.139, 5.844, 10.385], [9.06, 0.131, 12.267], [1.712, 0.873, 5.432], [10.471, 4.772, 11.839], [7.406, 2.233, 12.635], [3.745, 3.048, 21.69], [4.54, 1.809, 16.161], [2.315, 3.053, 18.049], [8.946, 8.295, 23.644], [1.267, 8.275, 18.565], [10.243, 3.043, 23.273], [2.331, 8.296, 22.172], [4.995, 3.044, 23.274], [6.466, 10.044, 21.882], [6.518, 1.348, 18.43], [6.647, 1.572, 16.191], [8.995, 6.543, 21.687], [9.152, 9.996, 19.527], [8.946, 1.297, 23.644], [10.242, 6.543, 23.272], [10.244, 10.043, 23.273], [7.58, 1.294, 22.169], [1.384, 4.948, 18.027], [7.869, 6.412, 18.052], [3.816, 3.053, 19.542], [7.851, 1.205, 20.09], [8.995, 10.043, 21.687], [3.697, 8.297, 23.648], [6.659, 4.808, 18.341], [0.02, 6.749, 17.945], [3.696, 4.8, 23.649], [2.33, 4.797, 22.173], [4.0, 6.512, 19.522], [4.379, 3.568, 15.124], [0.887, 4.794, 23.695], [3.696, 1.297, 23.647], [8.946, 4.796, 23.645], [1.218, 6.546, 21.884], [3.332, 8.865, 14.87], [8.996, 3.044, 21.686], [6.139, 8.293, 23.693], [0.088, 9.837, 17.984], [6.468, 3.043, 21.884], [0.644, 4.671, 16.233], [4.994, 10.043, 23.274], [1.339, 1.064, 18.026], [8.031, 0.041, 17.828], [6.138, 1.294, 23.695], [7.804, 3.002, 18.238], [1.217, 3.044, 21.885], [1.217, 10.046, 21.884], [7.581, 4.794, 22.169], [10.398, 8.304, 20.002], [2.33, 1.295, 22.173], [9.098, 6.664, 19.572], [7.923, 8.353, 20.016], [7.58, 8.294, 22.17], [3.987, 10.068, 19.514], [5.124, 4.803, 19.748], [5.142, 2.956, 17.9], [3.745, 10.045, 21.689], [4.994, 6.543, 23.273], [6.466, 6.544, 21.882], [3.746, 6.547, 21.689], [7.893, 4.836, 20.09], [5.115, 1.3, 19.91], [0.888, 8.294, 23.697], [10.338, 1.75, 16.79], [2.576, 1.245, 19.894], [9.198, 2.982, 19.66], [2.606, 6.669, 18.007], [10.391, 1.378, 19.503], [0.888, 1.293, 23.697], [2.587, 4.82, 19.974], [6.138, 4.793, 23.695], [4.923, 8.27, 19.1], [2.609, 8.265, 20.112], [8.957, 2.732, 14.671], [4.353, 7.876, 13.436], [4.601, 0.933, 14.337], [3.504, 6.086, 13.008], [5.594, 5.162, 15.455], [8.586, 1.035, 16.075], [2.529, 1.451, 12.396], [7.23, 4.684, 16.338], [5.083, 2.644, 13.02], [2.737, 0.17, 14.099], [0.782, 2.792, 15.058], [2.573, 9.836, 18.037], [4.948, 0.18, 17.611], [8.887, 9.99, 14.797], [10.331, 4.566, 19.232], [2.53, 1.244, 15.95], [5.489, 7.143, 14.872], [9.198, 5.811, 16.29], [5.106, 5.903, 17.366], [4.705, 8.306, 16.81]]}, "structure_after_r2SCAN": {"cell_angstrom": [10.5, 10.5, 29.0], "elements": "O Si O Si O O O O O O Si O Si O O O O Si O Si O O O Si O O Si O O O O Si Si Si O O Si O Si O O O O O O O Si Si Si O Si O Si Si O Si O O O O Si O Si Si O O O O O O Si O O Hf O O Hf Hf Hf Hf O Hf O O Hf O Hf Hf Hf Hf O Hf O O O Hf O O Hf Hf O O O O O O O O O O O Hf Hf O O O O O Hf O Hf Hf O Hf Hf O O O Hf O O O O O O O Hf O O O O O O O O Zr O O Zr Zr O O Ca Zr Ca O O O O O O Ca O Ca", "tags": "01110011101001001010010001100110000011100011000111010000011110111111101121121222211212222111122112211222212212121121222121121112222112111112121111111111111111111111", "positions_angstrom": [[3.092, 1.121, 7.669], [0.59, 7.627, 11.785], [5.579, 5.757, 9.374], [5.906, 9.207, 10.835], [2.183, 6.984, 5.878], [3.866, 6.94, 7.919], [1.769, 2.2, 9.78], [10.114, 7.539, 10.48], [3.389, 9.538, 12.351], [9.058, 6.115, 8.587], [2.942, 9.365, 10.779], [5.565, 9.463, 7.511], [1.804, 0.98, 8.635], [0.189, 5.022, 10.19], [3.583, 2.873, 5.855], [0.832, 9.074, 6.517], [8.378, 1.647, 10.292], [8.568, 6.41, 7.077], [2.064, 10.214, 9.677], [7.041, 9.083, 8.072], [3.903, 4.361, 8.152], [0.653, 6.115, 12.436], [1.005, 6.893, 8.19], [4.42, 4.039, 6.638], [9.868, 6.897, 6.188], [5.823, 8.132, 12.015], [7.875, 0.924, 11.662], [9.535, 0.22, 5.508], [8.294, 2.97, 8.138], [0.705, 0.437, 13.939], [4.432, 9.272, 10.109], [8.001, 0.454, 6.041], [0.483, 0.132, 6.243], [3.167, 1.306, 6.064], [6.786, 10.088, 5.303], [8.024, 4.979, 6.454], [3.768, 5.158, 11.738], [6.817, 4.247, 13.804], [8.159, 3.44, 13.497], [7.524, 7.674, 7.319], [7.779, 2.079, 5.863], [0.487, 0.898, 7.69], [6.989, 8.875, 9.656], [9.155, 4.438, 12.626], [7.997, 10.326, 7.57], [5.934, 3.531, 6.845], [3.774, 6.914, 6.274], [7.72, 2.945, 9.633], [2.071, 2.541, 11.366], [1.992, 8.057, 11.083], [7.532, 3.424, 6.786], [5.388, 4.853, 11.695], [3.947, 5.738, 9.025], [5.308, 9.598, 5.914], [4.627, 8.132, 5.563], [0.841, 7.464, 6.666], [4.285, 0.281, 5.496], [6.063, 3.04, 9.79], [6.465, 0.144, 11.437], [0.059, 8.592, 12.958], [9.953, 10.031, 13.5], [4.343, 5.45, 5.81], [10.414, 6.406, 9.353], [6.211, 4.626, 10.32], [7.836, 4.45, 10.351], [0.824, 3.349, 12.056], [3.291, 3.629, 11.608], [3.152, 5.84, 10.385], [9.114, 0.077, 12.197], [1.712, 0.873, 5.432], [10.516, 4.74, 11.806], [7.473, 2.188, 12.604], [3.838, 3.018, 21.652], [4.62, 1.768, 16.133], [2.409, 3.017, 18.003], [9.039, 8.264, 23.606], [1.351, 8.243, 18.54], [10.335, 3.013, 23.235], [2.424, 8.266, 22.134], [5.087, 3.014, 23.236], [6.559, 10.014, 21.844], [6.604, 1.315, 18.396], [6.718, 1.543, 16.133], [9.088, 6.512, 21.649], [9.238, 9.967, 19.49], [9.038, 1.266, 23.606], [10.335, 6.513, 23.234], [10.337, 10.012, 23.235], [7.672, 1.263, 22.131], [1.483, 4.922, 17.998], [7.956, 6.382, 18.018], [3.901, 3.025, 19.506], [7.936, 1.173, 20.043], [9.087, 10.012, 21.649], [3.79, 8.266, 23.61], [6.75, 4.768, 18.294], [0.113, 6.701, 17.941], [3.789, 4.77, 23.611], [2.423, 4.766, 22.135], [4.083, 6.487, 19.507], [4.471, 3.524, 15.081], [0.98, 4.764, 23.657], [3.789, 1.267, 23.609], [9.039, 4.765, 23.607], [1.31, 6.515, 21.846], [3.401, 8.857, 14.852], [9.089, 3.014, 21.648], [6.232, 8.263, 23.655], [0.168, 9.797, 17.947], [6.561, 3.013, 21.846], [0.753, 4.666, 16.195], [5.087, 10.013, 23.236], [1.422, 1.026, 17.99], [8.115, 0.01, 17.778], [6.231, 1.263, 23.657], [7.885, 2.964, 18.186], [1.31, 3.014, 21.847], [1.31, 10.016, 21.846], [7.674, 4.763, 22.131], [10.484, 8.28, 19.97], [2.422, 1.265, 22.135], [9.174, 6.644, 19.543], [8.006, 8.329, 19.963], [7.672, 8.264, 22.132], [4.069, 10.04, 19.484], [5.211, 4.777, 19.701], [5.228, 2.92, 17.86], [3.838, 10.015, 21.651], [5.086, 6.513, 23.235], [6.559, 6.513, 21.844], [3.839, 6.516, 21.651], [7.981, 4.8, 20.038], [5.204, 1.271, 19.877], [0.981, 8.264, 23.659], [10.415, 1.717, 16.746], [2.662, 1.21, 19.84], [9.275, 2.951, 19.624], [2.705, 6.65, 17.966], [10.473, 1.353, 19.448], [0.981, 1.263, 23.659], [2.676, 4.797, 19.923], [6.231, 4.762, 23.657], [5.008, 8.237, 19.071], [2.698, 8.236, 20.072], [9.042, 2.696, 14.616], [4.402, 7.84, 13.434], [4.647, 0.902, 14.292], [3.511, 6.058, 13.014], [5.683, 5.132, 15.423], [8.66, 1.013, 16.041], [2.604, 1.414, 12.335], [7.33, 4.661, 16.283], [5.145, 2.615, 13.003], [2.785, 0.148, 14.084], [0.86, 2.786, 15.047], [2.66, 9.795, 17.997], [5.028, 0.151, 17.574], [8.925, 9.971, 14.739], [10.428, 4.499, 19.171], [2.594, 1.212, 15.911], [5.562, 7.115, 14.828], [9.306, 5.79, 16.282], [5.199, 5.862, 17.303], [4.761, 8.269, 16.795]]}, "run_times": ["melt and quench of 2 cells with the learned potential PET-MAD, 64 runs (164 atoms): 1,963 to 5,732 s each on 4 vCPUs (AMD EPYC, Intel Xeon).", "r²SCAN relaxation, 127 runs (164 atoms): 104 to 916 s each on 16 vCPUs (AMD EPYC, Intel Xeon).", "HSE06 single point, 4 runs (164 atoms): 477 to 692 s each on 16 vCPUs (AMD EPYC, Intel Xeon)."]}